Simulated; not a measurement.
{"formula": "TlPuO(AsO4)", "space_group": "C2/c", "property": "refractive index and optical absorption", "method": {"name": "r²SCAN by independent particles, moved to HSE06's gap, without excitons, local fields, phonons or spin–orbit coupling", "program": "dft", "known_error": "We have no test on magnets, and in our tests on 54 other crystals with direct gaps over 1.2 eV, it missed the refractive index measured below the gap by 3% on average."}, "notes": ["Spin–orbit coupling, which is left out, splits a partly filled f shell, and may change the gap and this spectrum markedly.", "The onsets share the error of HSE06's gap. We have no test on such magnets, and in our tests on four magnetic dioxides of actinides HSE06 missed the measured gap by 0.3 eV on average.", "Coordinates of k are in the reciprocal axes of the conventional cell.", "The remaining notes are on the crystal's structure and ground state.", "A partly filled 5f shell has several states in r²SCAN, and a calculation can end in one that is up to 0.1 eV per atom above the lowest, with another gap and another ranking of the magnetic orders.", "r²SCAN puts the filled 5f levels of plutonium too high and the empty ones too low, so the real gap may be much wider than r²SCAN's, as it was by 1.5 to 2 eV in our tests of three dioxides.", "With spin–orbit coupling a gap in r²SCAN is usually too narrow, so it needn't be nearer the real one than the gap without.", "r²SCAN can choose the wrong magnetic order, or give one to a crystal that really has none."], "caution": "The crystal's structure or ground state is in some doubt; see the notes after the results.", "values": {"refractive_index_at_long_wavelengths": 1.99, "electronic_permittivity": 3.94, "refractive_index_at_589_nm": 2.06, "refractive_index_at_589_nm_by_polarisation": {"perpendicular to the bc plane": 1.92, "along b": 1.98, "along c": 2.26}, "birefringence_at_long_wavelengths": 0.248, "birefringence_at_589_nm": 0.337, "abbe_number": 15, "onset_of_direct_absorption_at_1_per_μm_eV": 3.16, "onset_above_band_gap_eV": 0.39, "onset_of_direct_absorption_at_10_per_μm_eV": 3.28, "direct_absorption_at_589_nm_per_μm": 0, "efficiency_of_an_ideal_solar_cell_0.5_μm_thick_by_direct_absorption_percent": 2.9}, "structure": {"cell": {"a": 7.507, "b": 10.018, "c": 7.958, "beta": 116.42}, "sites": [["Tl", "4e", 0, 0.33, 0.25], ["Pu", "4a", 0, 0, 0], ["As", "4e", 0, 0.6887, 0.25], ["O", "4e", 0, 0.0653, 0.25], ["O", "8f", 0.0846, 0.213, 0.6262], ["O", "8f", 0.1843, 0.4112, 0.8981]], "relaxed_in": "r²SCAN", "starting_structure": "a calculated one from the Alexandria database"}, "ground_state": {"method": "r²SCAN", "program": "dft", "energy_above_hull_meV_per_atom": 35, "magnetic_order": "ferromagnetic", "kind_of_order_is_decided_in_this_method": false}, "notes_on_the_results": {"notes": ["Every transition is moved up by 1.83 eV, which makes the least direct gap 2.78 eV, as in HSE06. That is also its band gap, to within 0.02 eV.", "The transition across r²SCAN's least direct gap, at the zone-boundary point k = (0.5, 0.5, 0), is forbidden or nearly so: its Kane energy 2|p|²/m is under 0.01 eV. No transition at that point up to 3.0 eV higher has a mean Kane energy of 1 eV.", "Direct absorption that is under 1 per μm, but can still matter in a thick piece, begins at the least direct gap of 2.78 eV.", "Some polarisation reaches 1 per μm at 3.14 eV, and at 3.42 eV all of them do, a spread of 0.28 eV. The first polarisation lies along c and the last perpendicular to the bc plane, 89° apart.", "Up to 10 eV, the mean ε₂, smoothed by 0.1 eV, has peaks of 2.2 at 3.4 eV and 4.6 at 8.6 eV.", "Sunlight (AM1.5G) offers 3.4 mA/cm² above the band gap of 2.76 eV, of which a film 500 nm thick on a mirror, with no reflection at its front, absorbs 1.3. With only the radiative loss of a perfect absorber with that gap, a film's efficiency would be 2.9%. That is as uncertain as the absorption near the edge.", "The shift exceeds the gap that it corrects, so the strength of the absorption near the edge is uncertain. Where that absorption is strong, the index is uncertain too, even at long wavelengths. In a magnet one shift for all transitions is crude, and those within an ion's own shell, which colour many such crystals, are missing. Local fields, which are strong in a molecule or a molecular ion, would lower the index most along its bonds, and can halve the birefringence. With Tl and Pu, spin–orbit coupling could lower the edge by anything from almost nothing to about 1.2 eV, and no value from this spectrum is corrected for that. If p, d or f levels of Tl and Pu form a band edge, spin–orbit coupling mixes them, which can brighten a weak or forbidden transition, though not one that parity forbids, and can shrink the spread between polarisations. r²SCAN misplaces the f levels of Pu, so the transitions from or to them are unreliable.", "The remaining notes are on the crystal's structure and ground state.", "The ground state's moments on plutonium are the spins alone, without the orbital moments that spin–orbit coupling brings. The real moments on plutonium, and their order, may be quite different, or they may vanish.", "The magnetic order is undecided, since the lowest states are too close to rank with confidence."]}, "run_times": {"this_property": ["HSE06 single point with band energies, 2 runs (16 atoms, 30 k-points, bands at 6 k-points, spin-polarised): 7.3 to 9.2 min each on 16 vCPUs (Intel Xeon).", "PBEsol+U single point, 2 runs (16 atoms, 12 k-points, spin-polarised): 18 to 19 s each on 4 vCPUs (Intel Xeon).", "PBEsol+U search for the lowest filling of the orbitals (16 atoms, 12 k-points, spin-polarised, light settings): 56 s on 4 vCPUs (Intel Xeon).", "r²SCAN single point with independent-particle optics, 2 runs (16 atoms, 180 k-points, spin-polarised): 1.9 min (1 k-point for the optics, 46 empty bands) and 13 min (79 empty bands, k·p interpolation between the k-points) on 16 vCPUs (Intel Xeon).", "Together these used 8.6 vCPU-hours."]}}